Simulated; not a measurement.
{"formula": "CaPaCl6", "space_group": "R-3", "property": "effective masses", "method": {"name": "r²SCAN+rVV10 without spin–orbit coupling or phonons, as the bare bands' conductivity masses, averaged over each edge's carriers at 300 K", "program": "The DFT code and BoltzTraP2 26.3.1"}, "notes": ["A carrier's mass is the harmonic mean over directions.", "The distance to the next band is the least at one k-point, among the states within 0.1 eV of the edge.", "A density-of-states mass is that of one band with both spins which would hold as many carriers.", "The moments are held in their order, which a real crystal may have lost at 300 K. Another order, even of nearly the same energy, can halve or double a heavy mass.", "Values are capped at 50 mₑ. A heavier mass is only rough, and the interpolation's noise can make it far too light.", "In reality an actinide's 5f bands are much changed by spin–orbit coupling and by correlation, which are left out, so the figures for any edge that is made of them are only a rough guide.", "Coordinates of k are in the reciprocal axes of the conventional cell.", "The remaining notes are on the crystal's structure and ground state.", "Few compounds of Pa have been made, so a missing competing phase is likelier than usual.", "A partly filled 5f shell has several states in r²SCAN, and a calculation can end in one that is up to 0.1 eV per atom above the lowest, with another gap and another ranking of the magnetic orders.", "r²SCAN puts the filled 5f levels of protactinium too high and the empty ones too low, so the real gap may be much wider than r²SCAN's, as it was by 1.5 to 2 eV in our tests of three dioxides.", "With spin–orbit coupling a gap in r²SCAN+rVV10 is usually too narrow, so it needn't be nearer the real one than the gap without.", "r²SCAN+rVV10 can choose the wrong magnetic order, or give one to a crystal that really has none."], "caution": "Some of these results are doubtful; see the notes after them.", "values": {"electron_mass_mₑ": 6.6, "electron_masses_by_direction_mₑ": {"in the ab plane": 6.8, "along c": 6.2}, "electron_density_of_states_mass_mₑ": 6.4, "effective_density_of_conduction_states_at_300_K_per_cm3": 4.1e+20, "conduction_bottom_at": "zone-boundary point k = (0.5, 0, 0.5)", "distance_to_the_next_conduction_band_of_its_spin_eV": 0.0, "distance_to_the_conduction_bottom_of_the_other_spin_eV": 0.42, "hole_mass_mₑ": "over 50", "hole_masses_by_direction_mₑ": {"in the ab plane": "over 50", "along c": "over 50"}, "hole_density_of_states_mass_mₑ": 26, "effective_density_of_valence_states_at_300_K_per_cm3": 3.4e+21, "valence_top_at": "Γ", "distance_to_the_next_valence_band_of_its_spin_eV": "over 3", "distance_to_the_valence_top_of_the_other_spin_eV": "over 3"}, "structure": {"cell": {"a": 6.545, "c": 18.582}, "sites": [["Ca", "3a", 0, 0, 0], ["Pa", "3b", 0, 0, 0.5], ["Cl", "18f", 0.0077, 0.3309, 0.2491]], "relaxed_in": "r²SCAN+rVV10", "starting_structure": "a calculated one from the Alexandria database"}, "ground_state": {"method": "r²SCAN+rVV10", "program": "dft", "energy_above_hull_meV_per_atom": 23, "magnetic_order": "ferromagnetic", "kind_of_order_is_decided_in_this_method": false}, "notes_on_the_results": {"notes": ["The valence band comes within 0.02 eV of its top at the zone-boundary point k = (0.5, 0, 0.5) too.", "Holes, whose edge lies at Γ: 1300 mₑ in the ab plane and over 100000 along c, with a harmonic mean of 1900. Their band comes within 0.02 eV of that edge at the zone-boundary point k = (0.5, 0, 0.5), where the gap counts as direct. Their density-of-states mass, that of one band with both spins which would hold as many carriers as all their valleys do, is 26.5 mₑ. At the edge's own wavevector, the next band of its spin lies 3.11 eV lower. Among the states within 0.1 eV of the edge, that vertical distance falls to about 3.01 eV. The other spin's edge lies about 3.03 eV lower.", "The gap of these bands, 1.24 eV, is well under HSE06's, 3.35, so their edges may be other states than the real ones, or have other shapes.", "The remaining notes are on the crystal's structure and ground state.", "The ground state's moments on protactinium are the spins alone, without the orbital moments that spin–orbit coupling brings. The real moments on protactinium, and their order, may be quite different, or they may vanish.", "The magnetic order is undecided, since the lowest states are too close to rank with confidence.", "The gap depends on the order: in r²SCAN+rVV10 and on the same k-points, another state, with opposed spins and no net moment, has a gap that is 0.05 eV wider."], "on_the_method": {"known_error": "We have no test on magnets or on bands as narrow as its electrons' and holes', whose masses depend strongly on the functional, and whose real carriers often hop as small polarons."}}, "run_times": {"this_property": ["r²SCAN+rVV10 single point with band energies, 6 runs (8 atoms, 196 k-points, spin-polarised): from 9 s (bands at 280 k-points) to 23 s (bands at 320 k-points) on 16 vCPUs, summing to 91 s.", "BoltzTraP2, band interpolation and Boltzmann transport (8 atoms, 10 bands, 347 irreducible k-points): 12 s on 4 vCPUs (Intel Xeon).", "Together these used 25 vCPU-minutes."]}}